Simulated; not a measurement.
{"formula": "HfZr6Zn5", "space_group": "Immm", "property": "electric field gradients and quadrupole couplings", "method": {"name": "r²SCAN", "program": "dft", "known_error": "In our tests on 74 crystals, 83 quadrupole couplings of various elements lay typically 10% from the measured ones, and within 25% four times in five, though small ones can be far off."}, "notes": ["The gradients are for atoms at rest. Vzz is the tensor's principal value of largest size. A coupling is the size of eQVzz/h, for the isotope's tabulated quadrupole moment Q (Stone, IAEA, INDC(NDS)-0833, 2021). A site's number counts its element's sites in the structure's order.", "Spin–orbit coupling is left out, which can move the gradients at and beside Hf. In our tests it moved some heavy elements' by next to nothing, and Bi's in Bi₂Se₃ by over half."], "caution": "Some of these results are doubtful; see the notes after them.", "values": {"sites": {"Hf": {"Vzz_1e21_V_per_m2": 3.32, "asymmetry": 0.92, "isotope": "177Hf", "quadrupole_coupling_size_MHz": 271, "highest_NQR_line_MHz": 52.8}, "Zr1": {"Vzz_1e21_V_per_m2": -0.78, "asymmetry": 0.04, "isotope": "91Zr", "quadrupole_coupling_size_MHz": 3.33, "highest_NQR_line_MHz": 0.998}, "Zr2": {"Vzz_1e21_V_per_m2": 0.64, "asymmetry": 0.12, "isotope": "91Zr", "quadrupole_coupling_size_MHz": 2.72, "highest_NQR_line_MHz": 0.813}, "Zn1": {"Vzz_1e21_V_per_m2": -0.37, "asymmetry": 0.2, "Vzz_axis": "along a", "isotope": "67Zn", "quadrupole_coupling_size_MHz": 1.09, "highest_NQR_line_MHz": 0.325}, "Zn2": {"Vzz_1e21_V_per_m2": -4.4, "asymmetry": 0.2, "Vzz_axis": "along b", "isotope": "67Zn", "quadrupole_coupling_size_MHz": 13.0, "highest_NQR_line_MHz": 3.86}, "Zn3": {"Vzz_1e21_V_per_m2": 0.27, "asymmetry": 0.72, "Vzz_axis": "along c", "isotope": "67Zn", "quadrupole_coupling_size_MHz": 0.795, "highest_NQR_line_MHz": 0.22}}}, "structure": {"cell": {"a": 4.448, "b": 7.688, "c": 13.412}, "sites": [["Hf", "2a", 0, 0, 0], ["Zr", "4h", 0, 0.2303, 0.5], ["Zr", "8l", 0, 0.2589, 0.1685], ["Zn", "2d", 0.5, 0, 0.5], ["Zn", "4i", 0, 0, 0.3246], ["Zn", "4j", 0.5, 0, 0.156]], "relaxed_in": "r²SCAN", "starting_structure": "a calculated one from the Alexandria database"}, "ground_state": {"method": "r²SCAN", "program": "dft", "energy_above_hull_meV_per_atom": 76, "magnetic_order": "none"}, "notes_on_the_results": {"notes": ["At Zn3, a coarser mesh of k-points changes the gradient by 7%.", "At Hf, Zr1 and Zr2, a coarser mesh of k-points may change the gradient by up to a quarter, or by 0.04 × 10²¹ V/m² where it is small.", "Where the asymmetry is near 1, Vzz's sign and axis say little."]}, "run_times": {"this_property": ["r²SCAN single point with electric field gradients, 2 runs (12 atoms): 14 s (432 k-points) and 21 s (784 k-points) on 16 vCPUs (AMD EPYC)."]}}